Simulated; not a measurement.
{"formula": "Sr5Bi2Te2S6", "space_group": "P-3m1", "property": "refractive index and optical absorption", "method": {"name": "r²SCAN+rVV10 by independent particles, moved to HSE06's gap, without excitons, local fields, phonons or spin–orbit coupling", "program": "dft", "known_error": "In our test on PbTe, whose gap spin–orbit coupling nearly closes, this method falsely made it a solar cell of 28% efficiency."}, "notes": ["Local fields would lower the index and the absorption most for light polarised perpendicular to its layers. In our tests on four layered semiconductors, that index less the one within the layers was 0.2 to 0.6 too high, so a large birefringence may be half the real one, and a small one many times too small or of the wrong sign. If p, d or f levels of Bi and Te form a band edge, spin–orbit coupling mixes them, which can brighten a weak or forbidden transition, though not one that parity forbids, and can shrink the spread between polarisations.", "The onsets share the error of HSE06's gap. In our tests on 56 compounds of Tl, Pb or Bi, HSE06 without spin–orbit coupling missed the measured gap by 0.5 eV on average, and was usually too wide.", "The remaining notes are on the crystal's structure and ground state.", "The ground state's two gaps alone don't show whether spin–orbit coupling has inverted the bands.", "Without spin–orbit coupling, the gap in r²SCAN+rVV10 of a compound of Pb, Bi or Po can be far wider than the real one, as it is in PbTe and Bi₂Te₃.", "With spin–orbit coupling a gap in r²SCAN+rVV10 is usually too narrow, unless the bands are inverted, so it needn't be nearer the real one than the gap without."], "caution": "Some of these results are doubtful; see the notes after them.", "values": {"refractive_index_at_long_wavelengths": 2.8, "electronic_permittivity": 7.84, "refractive_index_at_589_nm": 3.37, "refractive_index_at_589_nm_by_polarisation": {"across c": 3.49, "along c": 3.1}, "birefringence_at_long_wavelengths": 0.123, "birefringence_at_589_nm": 0.386, "abbe_number": null, "onset_of_direct_absorption_at_1_per_μm_eV": 1.97, "onset_above_band_gap_eV": 0.37, "onset_of_direct_absorption_at_10_per_μm_eV": 2.37, "direct_absorption_at_589_nm_per_μm": 1.7, "efficiency_of_an_ideal_solar_cell_0.5_μm_thick_by_direct_absorption_percent": 21.2}, "structure": {"cell": {"a": 4.259, "c": 27.577}, "sites": [["Sr", "1a", 0, 0, 0], ["Sr", "2d", "1/3", "2/3", 0.1258], ["Sr", "2d", "1/3", "2/3", 0.7483], ["Bi", "2c", 0, 0, 0.3782], ["Te", "2d", "1/3", "2/3", 0.5577], ["S", "2c", 0, 0, 0.1887], ["S", "2d", "1/3", "2/3", 0.3132], ["S", "2d", "1/3", "2/3", 0.9371]], "relaxed_in": "r²SCAN+rVV10", "starting_structure": "a calculated one, made by putting other elements into a structure from the Materials Project or the Crystallography Open Database and relaxing it with the learned potential PET-OMat"}, "ground_state": {"method": "r²SCAN+rVV10", "program": "dft", "energy_above_hull_meV_per_atom": 9, "magnetic_order": "none"}, "notes_on_the_results": {"notes": ["Spin–orbit coupling takes much of HSE06's gap, so this spectrum, which lacks it, may be far from the real one.", "Every transition is moved up by 0.24 eV, which makes the least direct gap 1.60 eV, as in HSE06. That is also its band gap.", "The transition across r²SCAN+rVV10's least direct gap, at Γ, is weak: its Kane energy 2|p|²/m is 0.45 eV, as a mean over polarisations (0.00 across c and 1.3 along c). The first transition at that point whose mean Kane energy is 1 eV or more lies 0.67 eV higher.", "Direct absorption that is under 1 per μm, but can still matter in a thick piece, begins at the least direct gap of 1.60 eV.", "Some polarisation reaches 1 per μm at 1.71 eV, and at 2.00 eV all of them do, a spread of 0.28 eV. By axis, it is first reached at 2.00 eV across c and 1.71 eV along c.", "Up to 9 eV, the mean ε₂, smoothed, has peaks of 14 at 4.2 eV and 4.9 at 7.8 eV.", "Light of 589 nm lies above the direct gap, so the index there is the real part of a complex one, which we haven't tested and which can change fast with the wavelength. The mean index rises by 0.3898 from 656 to 486 nm, for an Abbe number of 6.1, which doesn't count, since the crystal absorbs at or near those wavelengths.", "Sunlight (AM1.5G) offers 25.5 mA/cm² above the band gap of 1.60 eV, of which a film 500 nm thick on a mirror, with no reflection at its front, absorbs 17.9. With only the radiative loss of a perfect absorber with that gap, a film's efficiency would be 21.2%.", "Spin–orbit coupling, which is left out, narrows the least direct gap by 1.00 eV, and may move the onsets by as much. The absorption at 589 nm could then be much stronger. A solar cell's efficiency could be far from this one."]}, "run_times": {"this_property": ["HSE06 single point with band energies (15 atoms, 49 k-points, bands at 1 k-point): 45 s on 16 vCPUs (AMD EPYC).", "r²SCAN+rVV10 single point with independent-particle optics, 2 runs (15 atoms, 49 k-points): 33 s (1 k-point for the optics, 49 empty bands) and 13 min (102 empty bands) on 4 vCPUs (AMD EPYC).", "Together these used 68 vCPU-minutes."]}}